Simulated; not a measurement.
{"step": "AlCl2I* → AlClI* + Cl*", "face": "Al₃Ti(110)", "about": "Part of a network of reactions for the thermal atomic layer deposition of Al3Ti on itself. The slab was cut from the crystal at rev-vdW-DF2's lattice (a = 3.833, c = 8.610 Å), and is 8.1 Å thick, with its lowest 57% of atoms held and Al outermost. In rev-vdW-DF2 it had the lowest surface energy of 23 endings of 9 low-index faces that aren't polar, each in its smallest cell, at chemical potentials midway between those of the film's equilibria with its two neighbouring solids. In rev-vdW-DF2's tests of this slab with Cl, CO and an adatom, a finer k-mesh than the energies' moved an energy of adsorption by up to 0.03 eV (1.9%), a wider cell (where the site was the same) by 0.007 eV (0.5%), and more held layers by 0.07 eV (4.5%), where the percentages are of those energies' mean size.", "method": "Plane-wave PAW DFT in our DFT code. rev-vdW-DF2 made the structures and vibrations, from starts that learned potentials proposed, and r²SCAN+rVV10, optB88-vdW and RPBE are single points on those structures. optB88-vdW is close kin to rev-vdW-DF2, so their agreement shows little, and RPBE has no dispersion, so it binds large fragments too weakly. A star marks what is adsorbed. Each fragment is alone in its cell on a clean face, where a film that grows is crowded and rough. Energies are electronic, with no zero-point energy unless they say so. The slab is Al66Ti18, with its lowest 48 atoms held, in a cell of 1.40 nm² by 25 Å, with a dipole correction. Its k-mesh is 2×2 shifted for structures and 3×3 shifted for energies, which are extrapolated from a Gaussian smearing of 0.2 eV. Each energy had a search for lower electronic states. rev-vdW-DF2's also tested for a magnet, and the other methods have spin only where it found one. Wavenumbers are with the slab held still, so by the reduced mass the stretch of a bond to one of its atoms is too low, by up to about half where that atom is much the lighter. Reactants and products are each at their lowest found, and apart, from runs that aren't among those timed here. Free molecules and solids were relaxed in rev-vdW-DF2 too, in cells and meshes of their own, and each method has one cutoff for them and the slab. Atoms count as bonded within 1.22 times the sum of their covalent radii plus 0.1 Å, and hollows of different stacking aren't told apart.", "search": "The learned potential PET-MAD began 18 scans and 40 guesses with the bonds half made, and refined the lowest, which it also tried at 24 other places. Another learned potential climbed from 32 copies of the lowest tops. DFT tried 2 of the lowest paths, and a lower one may exist. Moves between sites and conformers are taken to be faster than the step. One calculator jumped between all these structures, which is the likely cause of any warning on its trajectory's energy.", "known_errors": ["Against 15 barriers of small molecules on Ru, Rh, Ir and NiAl, derived from measurements (three are those of functionals that match molecular beams, one of them RPBE), the mean absolute error was 0.41 eV (46% of the mean size) in rev-vdW-DF2, 0.50 (55%) in r²SCAN+rVV10, 0.35 (39%) in optB88-vdW and 0.16 (18%) in RPBE. On average rev-vdW-DF2 put the 7 from the gas 0.56 eV (77%) too low, the 5 splittings on the surface 0.29 eV (31%) too low and the 3 recombinations 0.28 eV (22%) too high. In rev-vdW-DF2, 29 differences between them of over 0.2 eV (0.87 on average) were 58% off, and 86% had the right sign. So rev-vdW-DF2 missed our pass mark (0.2 eV and 25%, with differences under 50% off and 85% right in sign). RPBE met it. Trends between faces are barely tested. No measured case had a halogen, a precursor or a large ligand, or was on Mo or a silicide.", "In all 26 whole reactions that were checked against tabulated enthalpies (of metal halides, carbonyls and RuO₄), all four methods put the way from the gaseous precursor to the film too far uphill, by a mean 1.6 to 1.9 eV a molecule (47% to 57% of the mean size). Their spread doesn't show this error, and how it's shared among the steps is unknown.", "A random 162 steps were searched again on PET-MAD alone, about three times as hard and from another seed. In rev-vdW-DF2 its top was over 0.1 eV lower (about 14% of a typical barrier) in 24, and that much higher in 11. Only 10 of the lower ones were converged saddles that lead to the products, and those were at most 0.5 eV lower.", "As a test of the program alone, VASP made r²SCAN+rVV10 single points on the same structures for 1099 steps of smaller fragments without spin. Its barriers differed from our DFT code's by a mean 0.004 eV (0.6% of their mean size), and by at most 0.03."], "outcome": "The top is a saddle that was converged on DFT's forces, with a negative curvature along its mode. DFT relaxations from its two sides gave the structures before and after it. Those could stop at 0.05 eV/Å, so either may be a shelf and no true minimum.", "top_above_the_reactants_eV": {"rev-vdW-DF2": 0.2, "r²SCAN+rVV10": 0.23, "optB88-vdW": 0.22, "RPBE": 0.2, "range": "0.03 eV, 14% of their mean size (0.03 eV without RPBE)"}, "top_above_the_free_molecule_eV": {"rev-vdW-DF2": -2.0, "r²SCAN+rVV10": -2.03, "optB88-vdW": -1.96, "RPBE": -1.06, "range": "0.97 eV, 55% of their mean size (0.07 eV without RPBE)", "signs": "agree"}, "reaction_energy_eV": {"rev-vdW-DF2": 0.16, "r²SCAN+rVV10": 0.17, "optB88-vdW": 0.17, "RPBE": 0.07, "range": "0.10 eV, 70% of their mean size (0.01 eV without RPBE)", "signs": "agree"}, "rates": {"about": "By transition-state theory, at kT/h over the highest in free energy of the top and the two sides, with no tunnelling, diffusion or count of equivalent paths. Where two fragments meet, a constant is per site, and is to be multiplied by both coverages. The adsorbate's atoms vibrate harmonically on a rigid slab, with imaginary modes and those under 50 cm⁻¹ raised to that, which understates the entropy of what is loosely bound.", "°C": [200, 300, 400], "forward": {"rev-vdW-DF2_zero_point_change_to_the_top_eV": -0.01, "rev-vdW-DF2_prefactor_over_the_top_at_300_°C_per_s": "5.1e+12", "log10_rate_constant_per_s": {"rev-vdW-DF2": [10.7, 11.0, 11.3], "r²SCAN+rVV10": [10.3, 10.8, 11.1], "optB88-vdW": [10.5, 10.9, 11.2], "RPBE": [10.7, 11.1, 11.3], "range": [0.4, 0.3, 0.2], "range_without_RPBE": [0.4, 0.2, 0.2]}}, "backward": {"rev-vdW-DF2_zero_point_change_to_the_top_eV": 0.0, "rev-vdW-DF2_prefactor_over_the_top_at_300_°C_per_s": "1.8e+12", "log10_rate_constant_per_s": {"rev-vdW-DF2": [11.8, 11.9, 11.9], "r²SCAN+rVV10": [11.6, 11.7, 11.8], "optB88-vdW": [11.8, 11.9, 12.0], "RPBE": [10.9, 11.2, 11.3], "range": [0.9, 0.7, 0.7], "range_without_RPBE": [0.2, 0.2, 0.2]}}, "from_the_gas": {"about": "Of an ideal gas that is trapped at every collision, and then either leaves or takes this step, on 15 sites a nm².", "collisions_per_site_and_s_at_10_Pa": [5400.0, 4900.0, 4500.0], "log10_chance_per_collision": {"rev-vdW-DF2": [0.0, 0.0, 0.0], "r²SCAN+rVV10": [0.0, 0.0, 0.0], "optB88-vdW": [0.0, 0.0, 0.0], "RPBE": [0.0, 0.0, 0.0], "range": [0.0, 0.0, 0.0], "range_without_RPBE": [0.0, 0.0, 0.0]}}}, "in_rev-vdW-DF2": {"apart": {"AlCl2I*": "Al to 4 Al and 1 Ti; Cl to 1 Al (×2)", "AlClI*": "Al to 4 Al and 1 Ti; Cl to 1 Al; I to 1 Al", "Cl*": "Cl to 2 Al"}, "along_the_path": {"before": {"eV_against_the_top_on_the_structures_mesh": -0.19, "parting_Al1–Cl2_Å": 2.37, "bonded": "Al to 4 Al and 1 Ti; Cl to 1 Al (×2); I to 1 Al"}, "top": {"eV_against_the_top_on_the_structures_mesh": 0.0, "parting_Al1–Cl2_Å": 3.1, "bonded": "Al to 4 Al and 1 Ti; Cl to 1 Al (×2); I to 1 Al"}, "after": {"eV_against_the_top_on_the_structures_mesh": -0.06, "parting_Al1–Cl2_Å": 3.6, "bonded": "Al to 4 Al and 1 Ti; Cl to 2 Al; Cl to 1 Al; I to 1 Al"}}, "at_the_top": {"bonds_to_the_slab_Å": {"Al1–Ti(s)": [2.59], "Al1–Al(s)": [2.85, 2.88, 2.89, 2.92], "Cl2–Al(s)": [2.29], "Cl3–Al(s)": [2.51], "I4–Al(s)": [3.07]}, "own_bonds_Å": {"Al1–Cl3": 2.28, "Al1–I4": 2.62}, "bader_charge_e": -1.48, "bader_charges_e": {"Al1": 0.89, "Cl2": -0.83, "Cl3": -0.86, "I4": -0.68}, "work_function_eV": {"clean": 4.3, "with_it": 4.67}, "d_band_centre_of_the_bonded_atoms_when_clean_eV": 1.23, "largest_move_of_a_slab_atom_Å": 0.1, "wavenumbers_cm-1": "69i 29 40 59 69 85 120 143 168 239 320 366", "structure_Å": "Al1 0.00 0.00 1.31; Cl2 -2.22 -1.99 2.16; Cl3 -1.16 1.56 2.50; I4 1.54 -1.31 2.98; Ti(s) 0.03 -0.04 -1.28; Al(s) -1.34 -2.22 0.05; Al(s) 1.41 2.12 -0.06; Al(s) 1.43 -2.22 0.05; Al(s) -1.39 2.16 0.07"}}, "notes": ["No barrier was sought between the gas and its adsorbed state."], "run_times": ["a search for a fragment's poses with the learned potential PET-MAD (88 atoms): 401 s on 16 vCPUs (AMD EPYC).", "a search for a step's saddles with the learned potential PET-MAD (88 atoms): 680 s on 16 vCPUs (AMD EPYC).", "rev-vdW-DF2 search for a saddle and its ends in our DFT code, with the learned potential PET-MAD choosing the steps (88 atoms): 348 s on 16 vCPUs (AMD EPYC).", "rev-vdW-DF2 relaxation of a slab in our DFT code (84 atoms): 22 s on 16 vCPUs (AMD EPYC).", "rev-vdW-DF2 single point on a slab in our DFT code, with a search for lower electronic states, 3 runs (84 to 88 atoms): 16 to 311 s each on 16 vCPUs (AMD EPYC, Intel Xeon).", "r²SCAN+rVV10 single point on a slab in our DFT code, with a search for lower electronic states, 2 runs (84 to 88 atoms): 87 to 100 s each on 16 vCPUs (AMD EPYC).", "optB88-vdW single point on a slab in our DFT code, with a search for lower electronic states, 2 runs (84 to 88 atoms): 23 to 57 s each on 16 vCPUs (AMD EPYC, Intel Xeon).", "RPBE single point on a slab in our DFT code, with a search for lower electronic states, 2 runs (84 to 88 atoms): 21 to 26 s each on 16 vCPUs (AMD EPYC).", "searches for saddles and their ends with a learned potential, and not DFT (88 atoms): 10 s on one shared H100.", "rev-vdW-DF2 force constants of an adsorbate by finite differences in our DFT code (88 atoms): 283 s on 16 vCPUs (AMD EPYC)."]}